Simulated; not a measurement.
{"formula": "Y2ScPd", "space_group": "P4/mmm", "property": "electric field gradients and quadrupole couplings", "method": {"name": "r²SCAN", "program": "our DFT code", "known_error": "In our tests on 74 crystals, none a known magnet or with a U, 83 quadrupole couplings lay typically 10% from the measured ones, but small ones can be far off, and in four salts with nearly degenerate d orbitals Fe's Mössbauer splittings were mostly 1.6 to 3 times too large."}, "notes": ["The gradients are for atoms at rest. Vzz is the tensor's principal value of largest size. A coupling is the size of eQVzz/h, for the isotope's tabulated quadrupole moment Q (Stone, IAEA, INDC(NDS)-0833, 2021).", "The gradient at Pd is what is left of large parts that cancel. In our repeats of gradients over 0.3 × 10²¹ V/m² that passed our other checks, our DFT code's and VASP's sizes differed by over a quarter at 3 of 36 sites of Pd and 12 of 55 of Pt.", "The gradients are those of the magnetic state, whose order, uneven filling of the orbitals or slight distortion can give a site a gradient or an asymmetry that the structure's symmetry forbids. Where it makes a site's atoms differ, the largest is given. An NQR line leaves out the hyperfine field of that order, which would split it.", "The remaining notes are on the crystal's structure and ground state.", "r²SCAN can give a metal moments that are too large, or that the real one lacks, and can choose the wrong order."], "caution": "Some of these results are doubtful; see the notes after them.", "structure": {"cell": {"a": 3.537, "c": 8.186}, "sites": [["Y", "2g", 0, 0, 0.2934], ["Sc", "1c", 0.5, 0.5, 0], ["Pd", "1d", 0.5, 0.5, 0.5]], "relaxed_in": "r²SCAN", "starting_structure": "a calculated one from the Alexandria database"}, "values": {"sites": {"Y": {"Vzz_1e21_V_per_m2": 1.83, "asymmetry": 0.0}, "Sc": {"Vzz_1e21_V_per_m2": 0.85, "asymmetry": 0.0, "Vzz_axis": "along c", "isotope": "45Sc", "quadrupole_coupling_size_MHz": 4.52, "highest_NQR_line_MHz": 0.968}, "Pd": {"Vzz_1e21_V_per_m2": -2.87, "asymmetry": 0.0, "isotope": "105Pd", "quadrupole_coupling_size_MHz": 45.8, "highest_NQR_line_MHz": 13.7}}}, "ground_state": {"method": "r²SCAN", "program": "our DFT code", "energy_above_hull_meV_per_atom": 98, "magnetic_order": "ferromagnetic"}, "notes_on_the_results": {"notes": ["At Y and Pd, a coarser mesh of k-points may change the gradient by up to a quarter, or by 0.04 × 10²¹ V/m² where it is small."]}, "run_times": {"this_property": ["Our DFT code, r²SCAN single point with electric field gradients, 2 runs (4 atoms, spin-polarised): 31 s (3,584 k-points) and 44 s (9,680 k-points) on 16 vCPUs."]}}